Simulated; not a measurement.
{"formula": "LiAlTe2", "space_group": "I-42d", "property": "point defect", "of": {"defect": "interstitial Li"}, "method": {"name": "HSE06 supercell at one k-point, with the atoms held where r²SCAN+rVV10 left them after a search in PBEsol, and corrected for its size", "program": "VASP 6.6.1, with our DFT code for the band gap and the permittivities, and pydefect 0.10.1 for the correction"}, "notes": ["Charges from +1 to −1 were calculated, in a supercell of 48 atoms whose images lie 11.6 Å apart. There, at one mean-value k-point, away from Γ, VASP relaxed seven defect structures with PBEsol, and then, with r²SCAN+rVV10, the best at each charge that the defect held. A relaxation stops, often at its first step in the second functional, once it is predicted to gain under 4 meV more in the first or 8 meV in the second, and that gain is counted. One that runs out of steps may have up to 50 meV left. The size correction (after Kumagai and Oba) uses a static permittivity of 7.4 to 8.0 by axis.", "The remaining notes are on the crystal's structure and ground state.", "The gap in r²SCAN+rVV10 is typically 20 to 30% too narrow, by our tests.", "With spin–orbit coupling a gap in r²SCAN+rVV10 is usually too narrow, so it needn't be nearer the real one than the gap without."], "caution": "Some of these results are doubtful; see the notes after them.", "structure": {"cell": {"a": 6.35, "c": 11.766}, "sites": [["Li", "4a", 0, 0, 0], ["Al", "4b", 0, 0, 0.5], ["Te", "8d", 0.2669, 0.25, 0.125]], "relaxed_in": "r²SCAN+rVV10", "starting_structure": "a measured one from the Crystallography Open Database"}, "values": {"host_band_gap_eV": 3.08, "stable_charges": [1], "further_charges_may_be_stable": true, "transition_levels": []}, "ground_state": {"method": "r²SCAN+rVV10", "program": "our DFT code", "energy_above_hull_meV_per_atom": 0, "magnetic_order": "none"}, "notes_on_the_results": {"notes": ["VASP then ran HSE06 on three of the defect's structures and on the perfect cell, with the atoms held. Those are the states that were stable in r²SCAN or might become so, and the hybrid hasn't tested any other charge. The valence-band top is the perfect cell's highest level, moved by r²SCAN's step from its k-point to the true top, and the gap of 3.1 eV is HSE06's by our DFT code. These values leave out spin–orbit coupling, which narrows the ground state's gap by 0.22 eV.", "The study in r²SCAN has these doubts. A charge more negative than 0 would be unusual for this defect, and isn't counted. Whether a charge more negative than +1 is stable isn't known, since that turns on an energy that this method can't give. The hybrid ran only on its structures, so a level beside a charge of −1 isn't settled here either.", "As the Fermi level rises through the gap, the defect's charge seems to go from +1 to −1. (+1/−1) isn't settled, and came out 2.53 eV above the valence-band top and 0.55 eV below the conduction-band bottom. It takes more than one electron at once (negative U), and there the charge 0 lies 0.40 eV higher.", "Counting from the valence-band top, the study from r²SCAN+rVV10's energies, in the same gap, has (+1/−1) at 2.52 eV. Not all of that study's levels are settled.", "At a charge of +1, it has 4 Te at 2.71 Å, 3 Li at 2.98 to 3.22 Å and 3 Al at 3.17 to 3.26 Å. At a charge of −1, it has 3 Te at 2.68 to 2.78 Å, 2 Li at 3.04 to 3.09 Å and 1 Al at 3.13 Å, and one Al atom has moved 2.0 Å away from it.", "At a charge of −1 the defect has more electrons than its kind usually holds. The extra electrons may be trapped on the host's atoms beside it, and no run shows whether they would be lower if trapped far away.", "Only its likeliest places were calculated, so a lower one may have been missed. At a charge of −1 it has pushed one Al so far that it may have taken that atom's site, and left that atom as the interstitial. The two may then cost less apart. Only the nearest neighbours are listed, so longer bonds may be left out.", "HSE06 often makes so wide a gap too narrow, by a few tenths of an eV or, in the widest, by over 2 eV, so levels may lie further from one edge or both than is given, and one just inside the true gap may be missed."], "on_the_method": {"known_error": "This sort of defect wasn't checked systematically, but donors' levels deeper than 0.1 eV were 0.3 eV from measured ones on average, and anion vacancies' 0.5 eV."}}, "run_times": {"this_property": ["Our DFT code, r²SCAN single point, 2 runs (8 atoms): 8 s (36 k-points) and 10 s (200 k-points) on 4 vCPUs (AMD EPYC).", "Our DFT code, r²SCAN single point with band energies, 2 runs (8 atoms, 36 k-points): 7 s (bands at 10 k-points) and 14 s (bands at 49 k-points) on 4 vCPUs (AMD EPYC).", "Our DFT code, HSE06 single point with band energies (8 atoms, 75 k-points, bands at 4 k-points): 49 s on 16 vCPUs (AMD EPYC).", "Our DFT code, r²SCAN single point with band energies (8 atoms, 75 k-points, bands at 4 k-points): 7 s on 4 vCPUs (AMD EPYC).", "Our DFT code, r²SCAN DFPT Γ-point phonons, permittivity and Born charges with their ground state (8 atoms, 75 k-points, further k-points of its own for the field's response): 36 s on 16 vCPUs (AMD EPYC).", "pydefect, finite-size charge corrections, 18 runs: 2 to 4 s each on 4 vCPUs (AMD EPYC), summing to 49 s.", "Its runs, timed or not, include those on the perfect crystal, and the semilocal search for the defect's structures."]}}